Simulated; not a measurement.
{"formula": "Zn2SnSiN4", "space_group": "Pmn2_1", "property": "refractive index and optical absorption", "method": {"name": "r²SCAN by independent particles, moved to HSE06's gap, without excitons, local fields, phonons or spin–orbit coupling", "program": "dft", "known_error": "In our tests on 54 crystals with direct gaps over 1.2 eV, it missed the refractive index measured below the gap by 3% on average, while Abbe numbers were about a quarter too high, and absorption near the edge was often only half the measured."}, "notes": ["The onsets share the error of HSE06's gap. In our tests on 150 semiconductors to which it gave 1 to 4 eV, HSE06 missed the measured gap by 0.3 eV on average, and was up to about 1 eV too narrow in ionic ones.", "The remaining notes are on the crystal's structure and ground state.", "The gap in r²SCAN is typically 20 to 30% too narrow, by our tests."], "values": {"refractive_index_at_long_wavelengths": 2.26, "electronic_permittivity": 5.1, "refractive_index_at_589_nm": 2.35, "refractive_index_at_589_nm_by_polarisation": {"along a": 2.36, "along b": 2.32, "along c": 2.37}, "birefringence_at_long_wavelengths": 0.043, "birefringence_at_589_nm": 0.052, "abbe_number": null, "onset_of_direct_absorption_at_1_per_μm_eV": 2.72, "onset_above_band_gap_eV": 0.16, "onset_of_direct_absorption_at_10_per_μm_eV": 4.1, "direct_absorption_at_589_nm_per_μm": 0, "efficiency_of_an_ideal_solar_cell_0.5_μm_thick_by_direct_absorption_percent": 8.0}, "structure": {"cell": {"a": 6.348, "b": 5.623, "c": 5.256}, "sites": [["Zn", "4b", 0.2486, 0.1654, 0], ["Sn", "2a", 0, 0.347, 0.5001], ["Si", "2a", 0, 0.6733, 0.0013], ["N", "2a", 0, 0.3771, 0.8934], ["N", "2a", 0, 0.6765, 0.3331], ["N", "4b", 0.2246, 0.8224, 0.8881]], "relaxed_in": "r²SCAN", "starting_structure": "a calculated one from the Alexandria database"}, "ground_state": {"method": "r²SCAN", "program": "dft", "energy_above_hull_meV_per_atom": 21, "magnetic_order": "none"}, "notes_on_the_results": {"notes": ["Every transition is moved up by 0.95 eV, which makes the least direct gap 2.56 eV, as in HSE06. That is also its band gap.", "The transition across r²SCAN's least direct gap, at Γ, is forbidden or nearly so: its Kane energy 2|p|²/m is under 0.01 eV. The first transition at that point whose mean Kane energy is 1 eV or more lies 0.07 eV higher.", "Some polarisation reaches 1 per μm at 2.64 eV, and at 2.98 eV all of them do, a spread of 0.34 eV. By axis, it is first reached at 2.64 eV along a, 2.98 eV along b and 2.97 eV along c.", "Up to 10 eV, the mean ε₂, smoothed, has peaks of 5.1 at 6.7 eV, 6.1 at 7.6 eV and 6.3 at 8.9 eV.", "The mean index rises by 0.0953 from 656 to 486 nm, for an Abbe number of 14.1, which doesn't count, since the crystal absorbs at or near those wavelengths.", "Sunlight (AM1.5G) offers 5.5 mA/cm² above the band gap of 2.56 eV, of which a film 500 nm thick on a mirror, with no reflection at its front, absorbs 3.8. With only the radiative loss of a perfect absorber with that gap, a film's efficiency would be 8.0%."]}, "run_times": {"this_property": ["HSE06 single point with band energies (16 atoms, 54 k-points, bands at 3 k-points): 25 s on 16 vCPUs (AMD EPYC).", "r²SCAN single point with independent-particle optics, 2 runs (16 atoms, 96 k-points): 15 s (1 k-point for the optics, 23 empty bands) and 7.8 min (44 empty bands) on 4 vCPUs.", "Together these used 39 vCPU-minutes."]}}